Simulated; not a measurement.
{"formula": "C16H17NO4SZn", "space_group": "P2_1", "property": "band gap", "method": {"name": "HSE06, without phonons or spin–orbit coupling, but for the values that name the coupling", "program": "dft", "known_error": "In our tests on 150 semiconductors to which it gave 1 to 4 eV, HSE06 missed the measured gap by 0.3 eV on average, and was up to about 1 eV too narrow in ionic ones."}, "notes": ["Coordinates of k are in the reciprocal axes of the conventional cell."], "structure": {"cell": {"a": 9.503, "b": 7.559, "c": 11.45, "beta": 107.6}, "sites": [["N", "2a", 0.0227, -0.001, 0.281], ["H", "2a", -0.0189, 0.092, 0.9433], ["H", "2a", 0.0336, 0.5643, 0.8993], ["H", "2a", 0.0252, 0.1445, 0.7495], ["H", "2a", 0.1335, 0.7034, 0.7745], ["H", "2a", 0.1371, 0.4017, 0.4379], ["H", "2a", 0.1689, 0.3029, 0.3056], ["H", "2a", 0.2246, 0.3528, 0.6846], ["H", "2a", 0.2541, 0.0414, 0.7105], ["H", "2a", 0.2481, 0.515, 0.3623], ["H", "2a", 0.2641, 0.418, 0.8393], ["H", "2a", 0.3411, 0.5382, 0.7404], ["H", "2a", 0.4362, 0.8667, 0.8708], ["H", "2a", 0.3975, 0.1603, 0.2998], ["H", "2a", 0.4278, 0.6745, 0.5814], ["H", "2a", 0.4814, 0.6698, 0.2697], ["H", "2a", 0.5108, 0.7238, 0.0663], ["H", "2a", 0.4942, 0.3688, 0.3386], ["Zn", "2a", 0.168, 0.9346, 0.4403], ["C", "2a", 0.0479, 0.9971, 0.1757], ["C", "2a", 0.0824, 0.0414, 0.9314], ["C", "2a", 0.0849, 0.6615, 0.5833], ["C", "2a", 0.1069, 0.0728, 0.8204], ["C", "2a", 0.1096, 0.5896, 0.7124], ["C", "2a", 0.1712, 0.9209, 0.1479], ["C", "2a", 0.1861, 0.9488, 0.0268], ["C", "2a", 0.2156, 0.3845, 0.3865], ["C", "2a", 0.2364, 0.0147, 0.7978], ["C", "2a", 0.2437, 0.4669, 0.746], ["C", "2a", 0.2809, 0.8212, 0.2369], ["C", "2a", 0.3134, 0.8818, 0], ["C", "2a", 0.3367, 0.9182, 0.8866], ["C", "2a", 0.4006, 0.7469, 0.2014], ["C", "2a", 0.4166, 0.778, 0.0892], ["C", "2a", 0.4692, 0.2416, 0.3726], ["O", "2a", 0.0256, 0.1137, 0.5019], ["O", "2a", 0.1843, 0.7662, 0.5726], ["O", "2a", 0.279, 0.7931, 0.3474], ["O", "2a", 0.3368, 0.1028, 0.5235], ["S", "2a", 0.3786, 0.2846, 0.4855]], "relaxed_in": "r²SCAN+rVV10", "starting_structure": "a measured one from the Crystallography Open Database"}, "values": {"band_gap_eV": 3.2, "gap_type": "indirect, but nearly direct", "valence_top_at": "zone-boundary point k = (0.5, 0, 0)", "conduction_bottom_at": "Γ", "least_direct_gap_eV": 3.22, "least_direct_gap_at": "Γ", "band_gap_with_spin_orbit_eV": 3.2}, "ground_state": {"method": "r²SCAN+rVV10", "program": "dft", "energy_above_hull_meV_per_atom": 194, "band_gap_eV": 2.51, "magnetic_order": "none"}, "notes_on_the_results": {"notes": ["Spin–orbit coupling doesn't change the gap in r²SCAN on this structure, and so is taken not to change HSE06's.", "The remaining notes are on the crystal's structure and ground state.", "Its volume ends 6% smaller than in the measured structure from which it began. The calculation leaves out thermal and zero-point expansion."]}, "run_times": {"this_property": ["HSE06 single point with band energies (80 atoms, 18 k-points, bands at 6 k-points): 56 s on 32 vCPUs (AMD EPYC).", "r²SCAN single point, 2 runs (80 atoms): 13 s (18 k-points) and 25 s (54 k-points) on 16 vCPUs (AMD EPYC).", "r²SCAN single point with band energies, 2 runs (80 atoms, 18 k-points): 16 s (bands at 10 k-points) and 45 s (bands at 60 k-points) on 16 vCPUs (AMD EPYC).", "r²SCAN+SOC single point with band energies (80 atoms, 18 k-points, with a search for the band edges over many further k-points): 4.2 min on 16 vCPUs (AMD EPYC).", "Together these used 2.1 vCPU-hours.", "Of these, the runs added for a study of the band edges with spin–orbit coupling (methods run: r²SCAN, r²SCAN+SOC) used 94 vCPU-minutes.", "A calculation may also rest on runs that weren't added for it."]}}